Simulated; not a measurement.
{"formula": "K2Na2NpS4", "space_group": "C2/m", "property": "band gap", "method": {"name": "HSE06, without phonons or spin–orbit coupling", "program": "dft", "known_error": "We have no test on such magnets, and in our tests on four magnetic dioxides of actinides HSE06 missed the measured gap by 0.3 eV on average."}, "notes": ["Whether the gap is direct is judged in the zone of the magnetic cell, which is twice as large as the crystal's primitive cell and folds its bands.", "Spin–orbit coupling, which is left out, splits a partly filled f shell, and may change this gap markedly.", "The remaining notes are on the crystal's structure and ground state.", "A partly filled 5f shell has several states in r²SCAN, and a calculation can end in one that is up to 0.1 eV per atom above the lowest, with another gap and another ranking of the magnetic orders.", "The ground state's moments on neptunium are the spins alone, without the orbital moments that spin–orbit coupling brings. The real moments on neptunium, and their order, may be quite different, or they may vanish.", "r²SCAN puts the filled 5f levels of neptunium too high and the empty ones too low, so the real gap may be much wider than r²SCAN's.", "r²SCAN+rVV10 can choose the wrong magnetic order, or give one to a crystal that really has none."], "values": {"band_gap_eV": 2.71, "gap_type": "indirect", "least_direct_gap_eV": 2.78, "band_gap_with_spin_orbit_eV": null}, "structure": {"cell": {"a": 14.66, "b": 4.217, "c": 10.437, "beta": 127.42}, "sites": [["K", "4i", 0.1769, 0, 0.7948], ["Na", "4i", 0.3518, 0, 0.6184], ["Np", "2a", 0, 0, 0], ["S", "4i", 0.2096, 0, 0.2855], ["S", "4i", 0.4333, 0, 0.101]], "relaxed_in": "r²SCAN+rVV10", "starting_structure": "a calculated one from the Alexandria database"}, "ground_state": {"method": "r²SCAN+rVV10", "program": "dft", "energy_above_hull_meV_per_atom": 60, "band_gap_eV": 1.41, "band_gap_with_spin_orbit_eV": 1.22, "magnetic_order": "antiferromagnetic"}, "notes_on_the_results": {"notes": ["HSE06 with spin–orbit coupling isn't set up here for magnets. The change that the coupling makes in r²SCAN+rVV10 would leave a gap of 2.52 eV, but what it does to this partly filled shell there needn't hold in HSE06."]}, "run_times": {"this_property": ["HSE06 single point with band energies, 2 runs (18 atoms, 18 k-points, bands at 8 k-points, spin-polarised): 8.0 to 12 min each on 32 vCPUs (Intel Xeon).", "PBEsol+U single point, 2 runs (18 atoms, 8 k-points, spin-polarised): 21 to 76 s each on 4 vCPUs (Intel Xeon).", "PBEsol+U single point (18 atoms, 8 k-points, spin-polarised): 67 s on 16 vCPUs (Intel Xeon).", "PBEsol+U search for the lowest filling of the orbitals (18 atoms, 8 k-points, spin-polarised, light settings): 5.7 min on 4 vCPUs (Intel Xeon).", "Together these used 11 vCPU-hours."]}}